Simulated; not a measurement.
{"material": "amorphous SiO₂/largely crystalline HfO₂ with an oxide layer of 75% Dy and 25% La", "family": "dipole layers between amorphous silica and largely crystalline hafnia", "design": {"dopant": "La", "codopant": "Dy", "share": 75}, "added_cations_1e14_per_cm2": {"Dy": 5.44, "La": 1.81}, "method": "Learned potentials made this structure. NEP89 quenched the two films, and PET-MAD relaxed them, and then, with every mass set to 25 u, melted the middle of the stack at 5000 K, held it at 3200 K for 4.5 ps, cooled it to 1400 K in 9 ps and then to 100 K, and relaxed it. r²SCAN in our DFT code at 500 eV (PAW, Γ point, dipole correction) then relaxed it for up to 12 steps, towards 0.12 eV/Å. Atoms tagged 0 stayed where the potentials put them, and those tagged 2 moved as one body. The undoped stacks' and crystalline oxides' values were calculated beforehand in our DFT code, with the same PAW files. A threshold shift is the vacuum step of a blank, which is the same stack with a layer of HfO₂, less this stack's. The learned potential is poor for open 4f shells, so it melted Y in place of Dy, and only the DFT relaxation tells the two apart. There Dy is trivalent, with its 4f electrons held in the core, so their levels are left out of the gap.", "check_against_measurements": "This method missed its check: for six elements, differences between mean shifts were 0.32 V off, where 0.25 was allowed and predicting no change gives 0.44. That supports a large change's direction, and not its size. The other quantities are unchecked. Measured with Dy alone, in other stacks: about −0.25 V from a 1 nm cap, of which an unknown share reached the interface (Van Elshocht et al., Journal of Vacuum Science and Technology B 27, 209, 2009).", "limits": "There is no silicon channel, gate metal or fixed charge, and the layer was put at the interface by hand. The potentials have no explicit long-range electrostatics. PET-MAD's energies favour large dipoles more than r²SCAN's do, so it probably exaggerates differences between layers. The slab's free faces can set its gap. The melt's height is fixed by an assumed volume for each oxide, which the added thickness mostly repeats.", "note": "This is one small glass. Its step scatters from glass to glass by 0.6 to 1.2 V, depending on the layer, so only the mean of many is a prediction. A state's shares are as our DFT code divides it among the atoms, and another division would give other shares.", "caution": "Some of these results are doubtful; see the notes after them.", "zero_of_the_shifts": "The blank only adds HfO₂ to HfO₂, which should shift nothing, yet its vacuum step lies 0.26 ± 0.05 V from that of the stack with no layer, for an unknown cause. So the zero of these shifts is unsure by about that much, and those from the blank were mostly more negative than the measured ones.", "threshold_shift_of_all_cells_V": {"mean": -0.403, "standard_error": 0.076, "cells": 128, "mean_from_the_stack_with_no_layer": -0.138}, "r2SCAN": {"vacuum_step_hafnia_less_silica_eV": -2.047, "slab_gap_eV": 3.59, "highest_filled_state_shares": {"Si": 0.04, "O": 0.94, "Hf": 0.0, "Dy": 0.02, "La": 0.0}, "lowest_empty_state_shares": {"Si": 0.0, "O": 0.44, "Hf": 0.56, "Dy": 0.0, "La": 0.0}, "threshold_shift_V": 0.574, "largest_force_left_eV_per_angstrom": 0.062, "dopants": {"Dy": {"effective_coordination_number": 4.94, "oxygen_bond_angstrom": 2.254, "share_of_its_oxygens_on_Si": 0.57, "share_of_its_oxygens_on_Hf": 0.39}, "La": {"effective_coordination_number": 6.41, "oxygen_bond_angstrom": 2.496, "share_of_its_oxygens_on_Si": 0.77, "share_of_its_oxygens_on_Hf": 0.31}}, "Si_O_Si_bridges": 40, "oxygens_on_one_Si": 16, "O_O_bonds": 0}, "structure_from_the_learned_potentials": {"cell_angstrom": [10.5, 10.5, 29.0], "elements": "Si Si O O O O O Si O O Si O O O Si O O O Si O O Si Si O O O O Si O O O O Si O Si O Si O Si O O O O O Si O Si Si Si O O Si Si O O O O O O Si O O O O O Si O Si Si O Si O O O O Hf O Hf Hf Hf O O O O O O Hf Hf Hf O O O Hf Hf Hf O O O O O Hf O O O O Hf Hf O O Hf O Hf O O O Hf Hf O O O Hf Hf O O Hf O Hf Hf O Hf O Hf O O O O O O O O O O O O Dy O O O La O Dy O O Dy O Dy O O La Dy O O Dy O", "tags": "00011101010000001100100100011011000111101101111110000000010110110001011022212212211211211212211211212222111122221212121212111122212211111111222211111111111111111111", "positions_angstrom": [[7.484, 8.54, 6.155], [7.099, 0.85, 6.143], [1.597, 6.34, 5.812], [4.402, 0.836, 15.865], [4.775, 6.487, 10.904], [7.048, 8.19, 12.59], [4.735, 9.194, 8.821], [1.734, 7.594, 10.972], [6.748, 2.186, 5.277], [0.041, 4.18, 10.178], [2.865, 2.581, 6.28], [6.34, 3.605, 7.387], [8.898, 7.745, 6.201], [1.711, 3.65, 5.843], [1.023, 4.974, 6.454], [5.766, 0.5, 7.043], [2.195, 7.456, 12.503], [7.271, 5.718, 11.795], [5.43, 6.338, 5.918], [4.28, 2.982, 5.64], [5.283, 4.104, 11.958], [6.027, 9.98, 8.293], [9.657, 0.68, 7.973], [2.325, 1.205, 10.214], [5.428, 6.012, 7.533], [2.886, 7.628, 7.769], [1.308, 4.886, 8.056], [1.76, 1.396, 11.742], [1.823, 6.048, 10.448], [9.919, 5.189, 6.262], [6.56, 0.159, 9.677], [2.805, 2.285, 12.64], [6.574, 5.019, 8.17], [10.076, 2.051, 8.768], [5.82, 3.424, 5.846], [8.392, 2.805, 10.884], [5.602, 0.824, 10.836], [5.86, 2.682, 14.451], [4.193, 6.975, 14.917], [6.456, 7.503, 5.489], [4.746, 1.937, 9.944], [8.432, 7.632, 10.255], [7.07, 8.876, 7.703], [0.278, 1.988, 11.488], [5.846, 5.323, 11.074], [6.341, 4.706, 9.677], [8.11, 7.158, 11.838], [0.579, 10.313, 13.892], [9.712, 8.176, 9.384], [3.097, 2.569, 7.879], [2.08, 8.963, 5.683], [1.762, 10.338, 6.514], [2.645, 7.499, 6.165], [8.332, 1.097, 7.163], [2.472, 10.2, 7.957], [7.482, 9.965, 5.343], [10.321, 6.966, 8.213], [2.832, 8.545, 10.229], [4.007, 6.961, 5.475], [1.425, 4.729, 9.614], [1.403, 9.781, 15.23], [2.395, 1.121, 5.759], [9.509, 9.732, 8.841], [2.704, 3.771, 10.069], [0.201, 0.15, 6.843], [9.241, 6.435, 7.092], [7.943, 5.784, 7.783], [9.85, 2.704, 10.327], [3.154, 8.936, 8.691], [0.368, 8.263, 10.502], [3.258, 2.319, 9.476], [5.884, 4.93, 5.191], [5.641, 4.346, 21.793], [5.643, 7.847, 21.786], [8.168, 0.853, 21.987], [8.09, 9.894, 17.974], [8.165, 7.851, 21.984], [4.384, 0.846, 23.37], [0.516, 0.466, 19.618], [9.634, 4.349, 23.382], [2.914, 7.843, 21.977], [2.727, 6.412, 15.421], [8.205, 7.695, 18.145], [0.394, 0.859, 21.789], [9.75, 5.808, 19.072], [8.595, 6.977, 15.503], [4.386, 4.344, 23.376], [5.741, 0.819, 19.636], [0.802, 4.696, 19.659], [5.674, 2.598, 23.75], [6.693, 2.662, 20.165], [0.39, 4.346, 21.799], [9.634, 7.85, 23.371], [0.014, 3.485, 14.942], [0.395, 0.551, 16.492], [3.235, 2.592, 23.805], [9.255, 9.863, 16.314], [1.959, 4.538, 18.108], [0.426, 9.601, 23.733], [1.077, 2.49, 16.491], [1.802, 9.597, 22.266], [0.392, 7.845, 21.788], [2.918, 0.849, 21.98], [3.235, 9.594, 23.791], [1.793, 0.547, 18.032], [3.35, 8.161, 19.742], [6.24, 4.585, 19.532], [5.059, 6.682, 16.274], [8.484, 6.104, 23.804], [9.638, 0.85, 23.374], [5.645, 0.856, 21.791], [1.798, 2.596, 22.279], [6.707, 9.292, 16.501], [5.674, 9.597, 23.738], [6.774, 0.966, 17.935], [7.05, 6.099, 22.275], [2.595, 2.569, 17.912], [8.166, 4.35, 21.996], [1.378, 2.596, 19.856], [3.236, 6.099, 23.802], [3.566, 5.696, 17.313], [7.053, 9.601, 22.274], [7.165, 9.766, 20.043], [4.36, 8.583, 14.572], [8.584, 5.863, 17.116], [8.713, 3.482, 14.355], [4.383, 7.844, 23.365], [1.798, 6.094, 22.278], [8.487, 9.6, 23.802], [8.965, 7.524, 19.926], [0.424, 6.101, 23.75], [7.05, 2.6, 22.281], [3.024, 7.647, 17.934], [4.321, 1.98, 18.765], [4.598, 5.543, 19.054], [1.923, 9.484, 20.196], [10.14, 4.974, 16.302], [1.872, 6.207, 20.227], [4.566, 9.575, 19.13], [7.12, 4.533, 17.702], [8.486, 2.599, 23.809], [5.674, 6.098, 23.742], [0.426, 2.596, 23.753], [2.914, 4.345, 21.993], [4.55, 1.225, 13.648], [9.893, 9.266, 13.658], [1.567, 0.016, 12.601], [4.619, 6.247, 13.566], [0.402, 6.921, 14.35], [7.295, 6.128, 20.218], [4.684, 8.174, 12.226], [1.055, 4.647, 13.762], [0.059, 1.276, 14.495], [7.311, 3.316, 12.744], [9.675, 0.956, 18.246], [5.731, 2.484, 16.537], [4.615, 10.302, 11.673], [9.421, 6.818, 12.679], [3.086, 4.8, 12.522], [4.58, 9.366, 16.737], [3.92, 3.73, 16.771], [6.324, 1.438, 12.134], [7.956, 8.818, 14.708], [9.795, 9.277, 19.528]]}, "structure_after_r2SCAN": {"cell_angstrom": [10.5, 10.5, 29.0], "elements": "Si Si O O O O O Si O O Si O O O Si O O O Si O O Si Si O O O O Si O O O O Si O Si O Si O Si O O O O O Si O Si Si Si O O Si Si O O O O O O Si O O O O O Si O Si Si O Si O O O O Hf O Hf Hf Hf O O O O O O Hf Hf Hf O O O Hf Hf Hf O O O O O Hf O O O O Hf Hf O O Hf O Hf O O O Hf Hf O O O Hf Hf O O Hf O Hf Hf O Hf O Hf O O O O O O O O O O O O Dy O O O La O Dy O O Dy O Dy O O La Dy O O Dy O", "tags": "00011101010000001100100100011011000111101101111110000000010110110001011022212212211211211212211211212222111122221212121212111122212211111111222211111111111111111111", "positions_angstrom": [[7.484, 8.54, 6.155], [7.099, 0.85, 6.143], [1.597, 6.34, 5.812], [4.29, 1.268, 15.849], [4.774, 6.605, 10.765], [7.043, 8.392, 12.416], [4.735, 9.194, 8.821], [1.706, 7.663, 10.948], [6.748, 2.186, 5.277], [0.093, 4.2, 10.186], [2.865, 2.581, 6.28], [6.34, 3.605, 7.387], [8.898, 7.745, 6.201], [1.711, 3.65, 5.843], [1.023, 4.974, 6.454], [5.766, 0.5, 7.043], [2.15, 7.559, 12.478], [7.236, 5.862, 11.764], [5.43, 6.338, 5.918], [4.28, 2.982, 5.64], [5.251, 4.272, 11.946], [6.027, 9.98, 8.293], [9.657, 0.68, 7.973], [2.412, 1.317, 10.176], [5.428, 6.012, 7.533], [2.886, 7.628, 7.769], [1.308, 4.886, 8.056], [1.827, 1.523, 11.68], [1.81, 6.122, 10.432], [9.919, 5.189, 6.262], [6.564, 0.199, 9.653], [2.821, 2.464, 12.583], [6.574, 5.019, 8.17], [10.076, 2.051, 8.768], [5.82, 3.424, 5.846], [8.418, 2.871, 10.847], [5.646, 0.964, 10.778], [5.799, 2.853, 14.26], [4.212, 7.438, 14.725], [6.456, 7.503, 5.489], [4.847, 2.11, 9.892], [8.408, 7.667, 10.156], [7.07, 8.876, 7.703], [0.306, 1.997, 11.438], [5.83, 5.448, 11.018], [6.367, 4.732, 9.687], [8.083, 7.289, 11.745], [0.641, 10.526, 13.758], [9.711, 8.199, 9.33], [3.097, 2.569, 7.879], [2.08, 8.963, 5.683], [1.762, 10.338, 6.514], [2.645, 7.499, 6.165], [8.332, 1.097, 7.163], [2.472, 10.2, 7.957], [7.482, 9.965, 5.343], [10.321, 6.966, 8.213], [2.839, 8.598, 10.239], [4.007, 6.961, 5.475], [1.456, 4.781, 9.611], [1.42, 9.986, 15.117], [2.395, 1.121, 5.759], [9.488, 9.748, 8.816], [2.78, 3.889, 10.049], [0.201, 0.15, 6.843], [9.241, 6.435, 7.092], [7.943, 5.784, 7.783], [9.875, 2.733, 10.298], [3.154, 8.936, 8.691], [0.359, 8.335, 10.449], [3.335, 2.439, 9.461], [5.884, 4.93, 5.191], [5.716, 4.823, 21.54], [5.718, 8.324, 21.533], [8.244, 1.33, 21.734], [8.15, 10.346, 17.683], [8.241, 8.328, 21.731], [4.46, 1.323, 23.117], [0.601, 0.934, 19.374], [9.709, 4.826, 23.129], [2.99, 8.32, 21.724], [2.775, 6.808, 15.245], [8.185, 8.171, 17.913], [0.469, 1.336, 21.536], [9.811, 6.326, 18.814], [8.595, 7.382, 15.347], [4.461, 4.821, 23.123], [5.824, 1.29, 19.395], [0.848, 5.167, 19.388], [5.75, 3.075, 23.497], [6.785, 3.134, 19.93], [0.465, 4.824, 21.546], [9.71, 8.327, 23.118], [-0.032, 3.762, 14.812], [0.498, 0.888, 16.294], [3.31, 3.069, 23.552], [9.317, 10.25, 16.076], [2.018, 4.985, 17.85], [0.501, 10.078, 23.48], [1.17, 2.858, 16.256], [1.878, 10.074, 22.013], [0.467, 8.322, 21.536], [2.994, 1.327, 21.727], [3.311, 10.071, 23.538], [1.892, 0.979, 17.826], [3.429, 8.6, 19.512], [6.228, 5.049, 19.317], [5.074, 7.253, 16.108], [8.56, 6.582, 23.551], [9.713, 1.328, 23.121], [5.72, 1.334, 21.538], [1.874, 3.074, 22.026], [6.745, 9.8, 16.217], [5.749, 10.075, 23.485], [6.852, 1.433, 17.709], [7.126, 6.576, 22.022], [2.687, 2.999, 17.649], [8.241, 4.827, 21.743], [1.442, 3.062, 19.6], [3.311, 6.576, 23.549], [3.613, 6.168, 17.126], [7.128, 10.078, 22.021], [7.258, 10.218, 19.82], [4.362, 9.036, 14.317], [8.57, 6.278, 16.945], [8.63, 3.585, 14.334], [4.458, 8.321, 23.112], [1.873, 6.571, 22.025], [8.562, 10.077, 23.549], [8.988, 8.04, 19.664], [0.5, 6.578, 23.497], [7.126, 3.078, 22.028], [3.039, 8.143, 17.71], [4.409, 2.495, 18.599], [4.623, 6.14, 18.894], [2.013, 9.955, 19.962], [10.079, 5.302, 16.126], [1.935, 6.654, 19.971], [4.655, 10.018, 18.903], [7.079, 4.98, 17.486], [8.562, 3.076, 23.556], [5.749, 6.575, 23.489], [0.501, 3.073, 23.5], [2.99, 4.823, 21.74], [4.498, 1.323, 13.569], [9.932, 9.524, 13.473], [1.714, 0.136, 12.535], [4.674, 6.611, 13.446], [0.396, 7.197, 14.247], [7.35, 6.55, 19.964], [4.732, 8.38, 11.988], [0.999, 4.908, 13.639], [0.188, 1.531, 14.307], [7.294, 3.438, 12.647], [9.759, 1.396, 17.984], [5.789, 2.901, 16.325], [4.568, 10.512, 11.562], [9.393, 7.009, 12.594], [3.106, 5.006, 12.533], [4.616, 9.752, 16.571], [4.033, 4.222, 16.587], [6.377, 1.509, 12.102], [7.972, 9.185, 14.457], [9.899, 9.725, 19.244]]}, "notes_on_the_results": {"known_limit": "Where our DFT code holds a lanthanide's 4f shell in the core, it uses pslibrary's PAW files with an added f projector. That projector was set by agreement with VASP, so a repeat in VASP isn't wholly independent. "}, "run_times": ["melt and quench of 2 cells with the learned potential PET-MAD, 64 runs (164 atoms): 2,496 to 7,906 s each on 4 vCPUs (AMD EPYC, Intel Xeon).", "r²SCAN relaxation in our DFT code, 128 runs (164 atoms): 144 to 1,318 s each on 16 vCPUs (AMD EPYC, Intel Xeon).", "HSE06 single point in our DFT code, 4 runs (164 atoms): 440 to 667 s each on 16 vCPUs (AMD EPYC)."]}